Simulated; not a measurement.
{"formula": "BiScO4", "space_group": "Cmmm", "property": "infrared spectrum", "method": {"name": "r²SCAN, from the harmonic vibrations at Γ and the Born charges", "program": "dft", "known_error": "In our tests of r²SCAN on 200 measured infrared and Raman lines of 41 crystals, half of the frequencies were within 1.6% and nine in ten within 7%, soft ones worst, but no intensity was compared with a measurement."}, "notes": ["By symmetry, the optical modes are 2Ag + 2B1g + B2g + B3g, seen in Raman spectra alone; and 3B1u + 3B2u + 3B3u, seen in infrared spectra alone.", "Only a few kinds of bond are examined in naming a mode's motion, so it may also stretch others.", "The lines are at their harmonic, transverse frequencies. Stability away from Γ wasn't calculated. Intensities are areas, averaged over directions and for a mole of the formula as it's written. A relative one has the largest as 100, and is null where symmetry forbids the line. Brackets give the direction of the field that is absorbed. Only the main shares of the kinetic energy are given.", "The values leave out spin–orbit coupling."], "values": {"infrared_active_lines": 9, "strongest_line_cm-1": 360, "its_intensity_km_per_mol": 2083, "total_intensity_km_per_mol": 6086, "highest_polar_longitudinal_frequency_cm-1": 709, "lines": [{"frequency_cm-1": 104, "symmetry": "B1g", "relative_intensity": null, "raman_active": true, "kinetic_energy": "O 100%"}, {"frequency_cm-1": 150, "symmetry": "B1u (∥ c)", "relative_intensity": 0, "raman_active": false, "kinetic_energy": "Sc 56%, Bi 26%, O 18%"}, {"frequency_cm-1": 218, "symmetry": "B3u (∥ a)", "relative_intensity": 28, "raman_active": false, "kinetic_energy": "O 79%, Sc 18%"}, {"frequency_cm-1": 221, "symmetry": "B2u (∥ b)", "relative_intensity": 23, "raman_active": false, "kinetic_energy": "O 86%"}, {"frequency_cm-1": 278, "symmetry": "B2u (∥ b)", "relative_intensity": 17, "raman_active": false, "kinetic_energy": "Sc 84%, Bi 15%", "motion": "stretches Sc–O"}, {"frequency_cm-1": 322, "symmetry": "B3u (∥ a)", "relative_intensity": 0, "raman_active": false, "kinetic_energy": "Sc 62%, Bi 28%"}, {"frequency_cm-1": 346, "symmetry": "B1g", "relative_intensity": null, "raman_active": true, "kinetic_energy": "O 100%"}, {"frequency_cm-1": 360, "symmetry": "B1u (∥ c)", "relative_intensity": 100, "raman_active": false, "kinetic_energy": "O 68%, Sc 28%", "motion": "stretches Sc–O"}, {"frequency_cm-1": 405, "symmetry": "B2g", "relative_intensity": null, "raman_active": true, "kinetic_energy": "O 100%", "motion": "stretches Sc–O"}, {"frequency_cm-1": 422, "symmetry": "B3g", "relative_intensity": null, "raman_active": true, "kinetic_energy": "O 100%", "motion": "stretches Bi–O"}, {"frequency_cm-1": 460, "symmetry": "B1u (∥ c)", "relative_intensity": 4, "raman_active": false, "kinetic_energy": "O 94%", "motion": "stretches Bi–O"}, {"frequency_cm-1": 493, "symmetry": "B2u (∥ b)", "relative_intensity": 42, "raman_active": false, "kinetic_energy": "O 93%", "motion": "stretches Bi–O and Sc–O"}, {"frequency_cm-1": 545, "symmetry": "B3u (∥ a)", "relative_intensity": 77, "raman_active": false, "kinetic_energy": "O 91%", "motion": "stretches Bi–O and Sc–O"}, {"frequency_cm-1": 575, "symmetry": "Ag", "relative_intensity": null, "raman_active": true, "kinetic_energy": "O 100%", "motion": "stretches Bi–O and Sc–O"}, {"frequency_cm-1": 690, "symmetry": "Ag", "relative_intensity": null, "raman_active": true, "kinetic_energy": "O 100%", "motion": "stretches Bi–O and Sc–O"}]}, "structure": {"cell": {"a": 6.735, "b": 6.992, "c": 3.282}, "sites": [["Bi", "2a", 0, 0, 0], ["Sc", "2c", 0.5, 0, 0.5], ["O", "4g", 0.3059, 0, 0], ["O", "4j", 0, 0.1952, 0.5]], "relaxed_in": "r²SCAN", "starting_structure": "a calculated one from the Alexandria database"}, "ground_state": {"method": "r²SCAN", "program": "dft", "energy_above_hull_meV_per_atom": 22, "magnetic_order": "none"}, "notes_on_the_results": {"notes": ["The Born charges, as means over directions and each element's atoms, are 4.95 for Bi, 4.40 for Sc and −2.34 for O. A line's dipole needn't follow from the mean Born charges, since their principal values run from 3.68 to 5.96 for Bi and from −3.50 to −1.23 for O.", "The remaining notes are on the crystal's structure and ground state.", "At its size, the gap in r²SCAN is typically 20 to 40% too narrow, by our tests, and can be under half the real one."]}, "run_times": {"this_property": ["r²SCAN DFPT Γ-point phonons, permittivity and Born charges with their ground state (6 atoms, 512 k-points, further k-points of its own for the field's response): 42 s on 16 vCPUs (AMD EPYC)."]}}